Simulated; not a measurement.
{"material": "amorphous InGaZnO₄", "defect": "Ir in place of Ga", "method": "These results are calculated by density functional theory, in the hybrid HSE06 unless a key names another functional. The film is modelled by 6 periodic cells, with no surface, which were chosen from 8 for a low energy and a wide gap. First the learned potential PET-MAD-S 1.6 quenched them from the melt at about 60 K/ps, with springs to keep hot anions from pairing. r²SCAN then aged each by keeping whichever of over 100 local disturbances lowered it, and r²SCAN+rVV10 relaxed it to zero stress. Plain r²SCAN then relaxed its atoms once more. Each site is a random Ga atom of a cell. The film only relaxes about the defect, and isn't melted or annealed with it, so an impurity that was there during growth may be bonded otherwise. Our plane-wave PAW DFT code relaxed each charge at fixed volume and spin, first in r²SCAN (500 eV) from distorted starts and from the neighbouring charges' structures, and then in HSE06 (450 eV) from the best of those, at the k-point (¼, ¼, ¼), with Γ too for the band edges. Spin–orbit coupling and zero-point motion are left out. Charged cells have Kumagai and Oba's correction, and vertical levels that of Gake et al., both in our own code, with the film's dielectric constants from perturbation theory in r²SCAN, at Γ in one to three of its cells.", "known_error": "In our tests, mostly on vacancies, H and main-group guests in oxides and nitrides, a site's thermodynamic level in HSE06 moved by 0.05 eV in VASP at the same structures (root mean square), by 0.2 in a cell four times as large, and by 0.2 with 60% more starts, which moved a mean of six sites by 0.1. Most hardly moved, and a few by 1 eV or more. Those starts moved HSE06's vertical levels by 0.4 eV, and formation energies in both HSE06 and r²SCAN by 0.2, apart from two sites in Si₃N₄. Where we compared them, HSE06's gaps of such cells lay from about 1.5 eV under measured ones (SiO₂ and AlN) to about 1 over (Nb₂O₅), so whether a level near an edge is in a real film's gap isn't settled.", "check_against_measurements": "In HSE06, eleven vertical levels in amorphous oxides were 0.9 eV from measured absorption, photoemission and detrapping energies (root mean square), which misses our bar of 0.6, though an absorption also has the attraction that these leave out. The error in a change was 1.2 eV, against 2.1 for predicting none. HSE06's thermodynamic levels in two silicate glasses failed against redox potentials in melts: under 80% of pairs were in order, and changes were worse than predicting none. A melt compensates each charge and these cells don't, and the errors follow the defect's charge, by about 1 eV for each unit.", "definitions": "A level is the Fermi level at which two relaxed charges are equal in energy, whatever barrier lies between them. A vertical level keeps the atoms of its first charge, and has no attraction between electron and hole. Each method's edges are its own highest filled and lowest empty levels of the same cell with nothing added. They can be tail states, and they and the film's own traps can lie on the miscoordinated atoms that a fast quench leaves. U is the level at which a charge gains an electron less that at which it loses one. It is given only at sites where every carrier is on or beside the defect, and the spin on the Ir changes in both steps with no bond between anions made or broken, so its mean needn't be the difference of the mean levels. A carrier counts as spread if under about half of it lies in a sphere of 15 atoms' volume. So small a cell can't hold a shallow, hydrogen-like state. A state with no unpaired electron is spin-restricted. Each method has its own state of each charge, which is the lowest that it found, except that one with a spread carrier has to be 0.7 eV lower to count, and one with a carrier trapped elsewhere 0.5 eV. Charges that weren't tried can be lower, as the film itself can trap further carriers. A bond is any contact within 0.45 Å of the covalent radii's sum that no third atom bridges at over 80°. Formation energies have the Fermi level at the method's own valence edge, and exchange atoms with fcc Ir and α-Ga. They leave out what the glass itself gained, where undoing the defect shows a gain. If the Ir held all the change, its formal valence would be the charge plus 3.", "charges_tried": ["+2", "+1", "0", "−1", "−2"], "sites": 6, "levels": [{"charges": "+2/+1", "above_valence_edge_in_hse06_ev": {"mean": 1.23, "standard_deviation": 0.23, "sites": 6}, "below_conduction_edge_in_hse06_ev": {"mean": 1.46, "standard_deviation": 0.27, "sites": 6}, "above_valence_edge_by_site_in_hse06_ev": [1.23, 0.9, 1.37, 1.41, 1.48, 1.02], "above_valence_edge_in_r2scan_ev": {"mean": 0.58, "standard_deviation": 0.24, "sites": 6}}, {"charges": "+1/0", "above_valence_edge_in_hse06_ev": {"mean": 2.16, "standard_deviation": 0.05, "sites": 6}, "below_conduction_edge_in_hse06_ev": {"mean": 0.53, "standard_deviation": 0.14, "sites": 6}, "above_valence_edge_by_site_in_hse06_ev": [2.15, 2.12, 2.22, 2.09, 2.22, 2.17], "above_valence_edge_in_r2scan_ev": {"mean": 1.36, "standard_deviation": 0.07, "sites": 6}}, {"charges": "0/−1", "above_valence_edge_in_hse06_ev": {"mean": 3.36, "standard_deviation": 0.61, "sites": 5}, "below_conduction_edge_in_hse06_ev": {"mean": -0.69, "standard_deviation": 0.51, "sites": 5}, "above_valence_edge_by_site_in_hse06_ev": [4.03, 2.8, 3.2, 3.98, 2.8, null], "above_valence_edge_in_r2scan_ev": {"mean": 2.36, "standard_deviation": 0.63, "sites": 5}, "notes_on_hse06": ["At 5 of the 6 sites it lies above the conduction edge, so charge −1 is at best metastable.", "At 1 of the 6 sites there is no value, as a carrier is spread over the cell at charge −1."]}, {"charges": "−1/−2", "above_valence_edge_in_hse06_ev": {"mean": 3.3, "standard_deviation": 0.5, "sites": 5}, "below_conduction_edge_in_hse06_ev": {"mean": -0.62, "standard_deviation": 0.41, "sites": 5}, "above_valence_edge_by_site_in_hse06_ev": [3.79, 3.48, 3.24, 3.52, 2.47, null], "above_valence_edge_in_r2scan_ev": {"mean": 2.36, "standard_deviation": 0.43, "sites": 5}, "notes_on_hse06": ["At 4 of the 6 sites it lies above the conduction edge, so charge −2 is at best metastable.", "At 1 of the 6 sites neither charge is the lowest anywhere in the gap.", "At 1 of the 6 sites there is no value, as a carrier is spread over the cell at charge −1."]}, {"charges": "0/−2", "above_valence_edge_in_hse06_ev": {"mean": 3.35, "standard_deviation": 0.46, "sites": 6}, "below_conduction_edge_in_hse06_ev": {"mean": -0.66, "standard_deviation": 0.36, "sites": 6}, "above_valence_edge_by_site_in_hse06_ev": [3.91, 3.14, 3.22, 3.75, 2.63, 3.47], "above_valence_edge_in_r2scan_ev": {"mean": 2.4, "standard_deviation": 0.46, "sites": 6}, "notes_on_hse06": ["At all 6 sites it lies above the conduction edge, so charge −2 is at best metastable."]}], "vertical_levels": [{"from_charge": "+2", "to_charge": "+1", "above_valence_edge_in_hse06_ev": {"mean": 2.17, "standard_deviation": 0.21, "sites": 6}, "below_conduction_edge_in_hse06_ev": {"mean": 0.52, "standard_deviation": 0.26, "sites": 6}, "above_valence_edge_by_site_in_hse06_ev": [2.13, 1.83, 2.3, 2.32, 2.41, 2.04]}, {"from_charge": "+1", "to_charge": "+2", "above_valence_edge_in_hse06_ev": {"mean": 0.34, "standard_deviation": 0.23, "sites": 6}, "below_conduction_edge_in_hse06_ev": {"mean": 2.35, "standard_deviation": 0.27, "sites": 6}, "above_valence_edge_by_site_in_hse06_ev": [0.36, 0.0, 0.44, 0.49, 0.6, 0.13]}, {"from_charge": "+1", "to_charge": "0", "above_valence_edge_in_hse06_ev": {"mean": 3.11, "standard_deviation": 0.07, "sites": 6}, "below_conduction_edge_in_hse06_ev": {"mean": -0.42, "standard_deviation": 0.17, "sites": 6}, "above_valence_edge_by_site_in_hse06_ev": [3.04, 3.12, 3.07, 3.1, 3.24, 3.1], "notes_on_hse06": ["At all 6 sites it lies within the conduction band."]}, {"from_charge": "0", "to_charge": "+1", "above_valence_edge_in_hse06_ev": {"mean": 1.16, "standard_deviation": 0.16, "sites": 6}, "below_conduction_edge_in_hse06_ev": {"mean": 1.53, "standard_deviation": 0.11, "sites": 6}, "above_valence_edge_by_site_in_hse06_ev": [1.26, 1.04, 1.38, 1.11, 0.93, 1.23]}, {"from_charge": "−1", "to_charge": "0", "above_valence_edge_in_hse06_ev": {"mean": 1.78, "standard_deviation": 0.31, "sites": 5}, "below_conduction_edge_in_hse06_ev": {"mean": 0.89, "standard_deviation": 0.22, "sites": 5}, "above_valence_edge_by_site_in_hse06_ev": [2.25, 1.56, 1.71, 1.91, 1.47, null], "notes_on_hse06": ["At 1 of the 6 sites there is no value, as a carrier lay away from the defect, the orbital nearest the gap wasn't the defect's, the changed state wasn't found on it, or a calculation failed. The mean leaves such sites out."]}, {"from_charge": "−2", "to_charge": "−1", "above_valence_edge_in_hse06_ev": {"mean": 2.17, "standard_deviation": 0.41, "sites": 6}, "below_conduction_edge_in_hse06_ev": {"mean": 0.52, "standard_deviation": 0.33, "sites": 6}, "above_valence_edge_by_site_in_hse06_ev": [2.43, 2.41, 2.2, 2.39, 1.36, 2.24]}], "u_by_charge_in_hse06_ev": {"+1": {"mean": 0.93, "standard_deviation": 0.22, "sites": 6}, "0": {"mean": 1.2, "standard_deviation": 0.64, "sites": 5}, "−1": {"mean": -0.06, "standard_deviation": 0.45, "sites": 5}}, "states_in_hse06": [{"charge": "+2", "sites_by_where_its_carriers_lie": {"on or beside the defect": 6}, "sites_where_it_is_the_lowest_of_the_charges_tried_somewhere_in_the_gap": 6, "sites_by_unpaired_electrons": {"2": 6}, "sites_by_element_with_most_spin": {"Ir": 6}, "spin_on_the_added_Ir_where_the_state_has_unpaired_electrons": {"mean": 1.13, "standard_deviation": 0.04, "sites": 6}, "bonds_of_the_added_Ir": {"O": {"mean_number": 6.0, "mean_length_angstrom": 1.97}}, "formation_energy_in_r2scan_ev": {"mean": 2.61, "standard_deviation": 0.63, "sites": 6}}, {"charge": "+1", "sites_by_where_its_carriers_lie": {"on or beside the defect": 6}, "sites_where_it_is_the_lowest_of_the_charges_tried_somewhere_in_the_gap": 6, "sites_by_unpaired_electrons": {"1": 6}, "sites_by_element_with_most_spin": {"Ir": 6}, "spin_on_the_added_Ir_where_the_state_has_unpaired_electrons": {"mean": 0.64, "standard_deviation": 0.02, "sites": 6}, "bonds_of_the_added_Ir": {"O": {"mean_number": 6.0, "mean_length_angstrom": 2.02}}, "formation_energy_in_r2scan_ev": {"mean": 3.19, "standard_deviation": 0.69, "sites": 6}}, {"charge": "0", "sites_by_where_its_carriers_lie": {"on or beside the defect": 6}, "sites_where_it_is_the_lowest_of_the_charges_tried_somewhere_in_the_gap": 6, "sites_by_unpaired_electrons": {"0": 6}, "bonds_of_the_added_Ir": {"O": {"mean_number": 5.8, "mean_length_angstrom": 2.07}}, "formation_energy_in_r2scan_ev": {"mean": 4.55, "standard_deviation": 0.67, "sites": 6}}, {"charge": "−1", "sites_by_where_its_carriers_lie": {"on or beside the defect": 5, "some spread over the cell": 1}, "sites_where_it_is_the_lowest_of_the_charges_tried_somewhere_in_the_gap": 0, "sites_by_unpaired_electrons": {"1": 5}, "sites_by_element_with_most_spin": {"Ir": 5}, "spin_on_the_added_Ir_where_the_state_has_unpaired_electrons": {"mean": 0.66, "standard_deviation": 0.08, "sites": 5}, "bonds_of_the_added_Ir": {"O": {"mean_number": 4.8, "mean_length_angstrom": 2.1}, "Ga": {"mean_number": 0.2, "mean_length_angstrom": 2.35}, "In": {"mean_number": 0.2, "mean_length_angstrom": 2.64}}, "formation_energy_in_r2scan_ev": {"mean": 7.06, "standard_deviation": 0.34, "sites": 5}}, {"charge": "−2", "sites_by_where_its_carriers_lie": {"on or beside the defect": 6}, "sites_where_it_is_the_lowest_of_the_charges_tried_somewhere_in_the_gap": 0, "sites_by_unpaired_electrons": {"0": 5, "2": 1}, "sites_by_element_with_most_spin": {"Ir": 1}, "spin_on_the_added_Ir_where_the_state_has_unpaired_electrons": {"mean": 1.34, "sites": 1}, "bonds_of_the_added_Ir": {"O": {"mean_number": 4.3, "mean_length_angstrom": 2.09}, "Ga": {"mean_number": 0.3, "mean_length_angstrom": 2.49}, "Zn": {"mean_number": 0.3, "mean_length_angstrom": 2.49}, "In": {"mean_number": 0.3, "mean_length_angstrom": 2.65}}, "formation_energy_in_r2scan_ev": {"mean": 9.35, "standard_deviation": 0.5, "sites": 6}}], "film": {"cells": 6, "atoms_in_a_cell": {"Ga": 15, "In": 15, "O": 60, "Zn": 15}, "atoms_of_all_its_cells_by_number_of_bonds_in_r2scan": {"Ga": {"4": 48, "5": 37, "6": 5}, "In": {"5": 43, "6": 47}, "O": {"2": 1, "3": 147, "4": 210, "5": 2}, "Zn": {"3": 1, "4": 60, "5": 28, "6": 1}}, "density_in_r2scan_rvv10_g_per_cm3": 6.09, "static_dielectric_constant_in_r2scan": 12.78, "electronic_dielectric_constant_in_r2scan": 4.14, "gap_in_hse06_ev": 2.69, "gap_in_r2scan_ev": 1.5, "cells_found_to_trap_one_hole_stably_with_nothing_added_in_hse06": "6 of 6", "level_of_that_hole_above_valence_edge_in_hse06_ev": {"mean": 0.62, "standard_deviation": 0.11, "sites": 6}, "cells_found_to_trap_one_electron_stably_with_nothing_added_in_hse06": "0 of 6"}, "run_times": ["a batch of r²SCAN relaxations in our DFT code, 143 runs (105 atoms): 16 to 1,185 s each on 16 vCPUs (AMD EPYC, Intel Xeon).", "a batch of r²SCAN single points in our DFT code, 6 runs (105 atoms): 10 to 14 s each on 16 vCPUs (AMD EPYC).", "a batch of HSE06 relaxations in our DFT code, 49 runs (105 atoms): 77 to 1,855 s each on 16 vCPUs (AMD EPYC).", "a batch of HSE06 single points in our DFT code, 12 runs (105 atoms): 35 to 1,867 s each on 16 vCPUs (AMD EPYC)."]}